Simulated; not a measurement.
{"formula": "Sr3Ru2O9", "space_group": "P-1", "property": "infrared spectrum", "method": {"name": "r²SCAN, from the harmonic vibrations at Γ and the Born charges, with those charges from Berry phases, and with the electronic permittivity in HSE06", "program": "dft", "known_error": "In our tests of r²SCAN on 200 measured infrared and Raman lines of 41 crystals, half of the frequencies were within 1.6% and nine in ten within 7%, soft ones worst, but no intensity was compared with a measurement; none of those tests was on a magnet."}, "notes": ["In our tests HSE06's electronic permittivity was 5% below the measured one in MnO, and 7 to 25% below PBEsol+U's in four oxides.", "By symmetry, the optical modes are 84Ag, seen in Raman spectra alone; and 81Au, seen in infrared spectra alone.", "Only a few kinds of bond are examined in naming a mode's motion, so it may also stretch others.", "The lines are at their harmonic, transverse frequencies. Stability away from Γ wasn't calculated. Intensities are areas, averaged over directions and for a mole of the formula as it's written. A relative one has the largest as 100, and is null where symmetry forbids the line. Only the main shares of the kinetic energy are given.", "The remaining notes are on the crystal's structure and ground state.", "r²SCAN can choose the wrong magnetic order, or give one to a crystal that really has none."], "caution": "Some of these results are doubtful; see the notes after them.", "values": {"infrared_active_lines": 81, "strongest_line_cm-1": 672, "its_intensity_km_per_mol": 903, "total_intensity_km_per_mol": 8884, "highest_polar_longitudinal_frequency_cm-1": 835, "lines": [{"frequency_cm-1": 44, "symmetry": "Ag", "relative_intensity": null, "raman_active": true, "kinetic_energy": "Sr 45%, O 35%, Ru 20%"}, {"frequency_cm-1": 50, "symmetry": "Ag", "relative_intensity": null, "raman_active": true, "kinetic_energy": "Sr 38%, O 35%, Ru 27%"}, {"frequency_cm-1": 52, "symmetry": "Au", "relative_intensity": 0, "raman_active": false, "kinetic_energy": "Sr 52%, O 27%, Ru 21%"}, {"frequency_cm-1": 55, "symmetry": "Au", "relative_intensity": 0, "raman_active": false, "kinetic_energy": "Sr 61%, O 23%, Ru 15%"}, {"frequency_cm-1": 56, "symmetry": "Ag", "relative_intensity": null, "raman_active": true, "kinetic_energy": "Sr 44%, O 32%, Ru 24%"}, {"frequency_cm-1": 57, "symmetry": "Ag", "relative_intensity": null, "raman_active": true, "kinetic_energy": "Sr 41%, Ru 32%, O 27%"}, {"frequency_cm-1": 63, "symmetry": "Au", "relative_intensity": 1, "raman_active": false, "kinetic_energy": "O 40%, Sr 37%, Ru 23%"}, {"frequency_cm-1": 66, "symmetry": "Ag", "relative_intensity": null, "raman_active": true, "kinetic_energy": "Sr 54%, Ru 27%, O 18%"}, {"frequency_cm-1": 71, "symmetry": "Au", "relative_intensity": 0, "raman_active": false, "kinetic_energy": "Sr 66%, O 20%"}, {"frequency_cm-1": 71, "symmetry": "Ag", "relative_intensity": null, "raman_active": true, "kinetic_energy": "Sr 61%, Ru 26%"}, {"frequency_cm-1": 73, "symmetry": "Au", "relative_intensity": 2, "raman_active": false, "kinetic_energy": "O 36%, Ru 33%, Sr 31%"}, {"frequency_cm-1": 78, "symmetry": "Ag", "relative_intensity": null, "raman_active": true, "kinetic_energy": "Sr 70%, Ru 16%"}, {"frequency_cm-1": 82, "symmetry": "Au", "relative_intensity": 0, "raman_active": false, "kinetic_energy": "Sr 47%, O 34%, Ru 18%"}, {"frequency_cm-1": 87, "symmetry": "Au", "relative_intensity": 1, "raman_active": false, "kinetic_energy": "Sr 72%, Ru 16%"}, {"frequency_cm-1": 87, "symmetry": "Au", "relative_intensity": 1, "raman_active": false, "kinetic_energy": "Sr 70%, Ru 17%"}, {"frequency_cm-1": 88, "symmetry": "Ag", "relative_intensity": null, "raman_active": true, "kinetic_energy": "Sr 64%, O 21%, Ru 15%"}, {"frequency_cm-1": 93, "symmetry": "Ag", "relative_intensity": null, "raman_active": true, "kinetic_energy": "Sr 56%, O 25%, Ru 19%"}, {"frequency_cm-1": 95, "symmetry": "Au", "relative_intensity": 2, "raman_active": false, "kinetic_energy": "Sr 85%"}, {"frequency_cm-1": 96, "symmetry": "Au", "relative_intensity": 4, "raman_active": false, "kinetic_energy": "Sr 68%, Ru 16%, O 16%"}, {"frequency_cm-1": 97, "symmetry": "Ag", "relative_intensity": null, "raman_active": true, "kinetic_energy": "Sr 79%"}, {"frequency_cm-1": 100, "symmetry": "Ag", "relative_intensity": null, "raman_active": true, "kinetic_energy": "Sr 36%, Ru 34%, O 31%"}, {"frequency_cm-1": 102, "symmetry": "Au", "relative_intensity": 4, "raman_active": false, "kinetic_energy": "Sr 76%"}, {"frequency_cm-1": 102, "symmetry": "Ag", "relative_intensity": null, "raman_active": true, "kinetic_energy": "Sr 75%"}, {"frequency_cm-1": 105, "symmetry": "Ag", "relative_intensity": null, "raman_active": true, "kinetic_energy": "Sr 55%, O 23%, Ru 22%"}, {"frequency_cm-1": 108, "symmetry": "Ag", "relative_intensity": null, "raman_active": true, "kinetic_energy": "Sr 77%"}, {"frequency_cm-1": 110, "symmetry": "Au", "relative_intensity": 12, "raman_active": false, "kinetic_energy": "Sr 67%, Ru 21%"}, {"frequency_cm-1": 112, "symmetry": "Au", "relative_intensity": 4, "raman_active": false, "kinetic_energy": "Sr 57%, O 31%"}, {"frequency_cm-1": 113, "symmetry": "Ag", "relative_intensity": null, "raman_active": true, "kinetic_energy": "Sr 64%, Ru 19%, O 17%"}, {"frequency_cm-1": 116, "symmetry": "Ag", "relative_intensity": null, "raman_active": true, "kinetic_energy": "Sr 67%, O 22%"}, {"frequency_cm-1": 117, "symmetry": "Au", "relative_intensity": 3, "raman_active": false, "kinetic_energy": "Sr 57%, O 29%"}, {"frequency_cm-1": 119, "symmetry": "Ag", "relative_intensity": null, "raman_active": true, "kinetic_energy": "Sr 55%, Ru 27%, O 18%"}, {"frequency_cm-1": 119, "symmetry": "Au", "relative_intensity": 7, "raman_active": false, "kinetic_energy": "Sr 64%, O 25%"}, {"frequency_cm-1": 121, "symmetry": "Au", "relative_intensity": 8, "raman_active": false, "kinetic_energy": "Sr 53%, Ru 28%, O 19%"}, {"frequency_cm-1": 122, "symmetry": "Ag", "relative_intensity": null, "raman_active": true, "kinetic_energy": "Sr 63%, O 19%, Ru 18%"}, {"frequency_cm-1": 125, "symmetry": "Au", "relative_intensity": 4, "raman_active": false, "kinetic_energy": "Sr 69%, Ru 17%"}, {"frequency_cm-1": 126, "symmetry": "Au", "relative_intensity": 2, "raman_active": false, "kinetic_energy": "Sr 66%, O 20%"}, {"frequency_cm-1": 129, "symmetry": "Ag", "relative_intensity": null, "raman_active": true, "kinetic_energy": "Sr 38%, Ru 36%, O 26%"}, {"frequency_cm-1": 137, "symmetry": "Au", "relative_intensity": 5, "raman_active": false, "kinetic_energy": "Sr 67%, O 23%"}, {"frequency_cm-1": 137, "symmetry": "Ag", "relative_intensity": null, "raman_active": true, "kinetic_energy": "Sr 47%, O 29%, Ru 24%"}, {"frequency_cm-1": 138, "symmetry": "Ag", "relative_intensity": null, "raman_active": true, "kinetic_energy": "Sr 58%, O 25%, Ru 17%"}, {"frequency_cm-1": 139, "symmetry": "Au", "relative_intensity": 31, "raman_active": false, "kinetic_energy": "Sr 48%, O 32%, Ru 20%"}, {"frequency_cm-1": 142, "symmetry": "Ag", "relative_intensity": null, "raman_active": true, "kinetic_energy": "Sr 71%, O 21%"}, {"frequency_cm-1": 144, "symmetry": "Au", "relative_intensity": 2, "raman_active": false, "kinetic_energy": "Sr 64%, O 21%, Ru 15%"}, {"frequency_cm-1": 144, "symmetry": "Ag", "relative_intensity": null, "raman_active": true, "kinetic_energy": "Sr 69%, O 24%"}, {"frequency_cm-1": 146, "symmetry": "Ag", "relative_intensity": null, "raman_active": true, "kinetic_energy": "Sr 59%, O 25%, Ru 16%"}, {"frequency_cm-1": 148, "symmetry": "Au", "relative_intensity": 22, "raman_active": false, "kinetic_energy": "Sr 47%, O 32%, Ru 21%"}, {"frequency_cm-1": 151, "symmetry": "Ag", "relative_intensity": null, "raman_active": true, "kinetic_energy": "Sr 59%, Ru 22%, O 19%"}, {"frequency_cm-1": 158, "symmetry": "Au", "relative_intensity": 1, "raman_active": false, "kinetic_energy": "Sr 57%, O 25%, Ru 17%"}, {"frequency_cm-1": 159, "symmetry": "Ag", "relative_intensity": null, "raman_active": true, "kinetic_energy": "Sr 62%, Ru 19%, O 19%"}, {"frequency_cm-1": 162, "symmetry": "Au", "relative_intensity": 9, "raman_active": false, "kinetic_energy": "O 40%, Sr 39%, Ru 22%"}, {"frequency_cm-1": 166, "symmetry": "Ag", "relative_intensity": null, "raman_active": true, "kinetic_energy": "Sr 45%, O 33%, Ru 23%"}, {"frequency_cm-1": 167, "symmetry": "Au", "relative_intensity": 3, "raman_active": false, "kinetic_energy": "O 43%, Sr 37%, Ru 20%"}, {"frequency_cm-1": 171, "symmetry": "Ag", "relative_intensity": null, "raman_active": true, "kinetic_energy": "Sr 47%, O 40%"}, {"frequency_cm-1": 173, "symmetry": "Ag", "relative_intensity": null, "raman_active": true, "kinetic_energy": "O 47%, Sr 34%, Ru 20%"}, {"frequency_cm-1": 178, "symmetry": "Au", "relative_intensity": 1, "raman_active": false, "kinetic_energy": "O 69%, Ru 20%", "motion": "bends Ru₂O₉ groups"}, {"frequency_cm-1": 183, "symmetry": "Au", "relative_intensity": 10, "raman_active": false, "kinetic_energy": "O 47%, Sr 31%, Ru 22%"}, {"frequency_cm-1": 188, "symmetry": "Ag", "relative_intensity": null, "raman_active": true, "kinetic_energy": "O 67%, Sr 24%"}, {"frequency_cm-1": 194, "symmetry": "Au", "relative_intensity": 7, "raman_active": false, "kinetic_energy": "O 61%, Sr 28%"}, {"frequency_cm-1": 194, "symmetry": "Ag", "relative_intensity": null, "raman_active": true, "kinetic_energy": "O 62%, Sr 24%"}, {"frequency_cm-1": 195, "symmetry": "Ag", "relative_intensity": null, "raman_active": true, "kinetic_energy": "O 77%"}, {"frequency_cm-1": 204, "symmetry": "Au", "relative_intensity": 3, "raman_active": false, "kinetic_energy": "O 61%, Sr 27%"}, {"frequency_cm-1": 208, "symmetry": "Ag", "relative_intensity": null, "raman_active": true, "kinetic_energy": "O 72%, Ru 17%"}, {"frequency_cm-1": 211, "symmetry": "Ag", "relative_intensity": null, "raman_active": true, "kinetic_energy": "O 75%", "motion": "bends Ru₂O₉ groups"}, {"frequency_cm-1": 211, "symmetry": "Au", "relative_intensity": 2, "raman_active": false, "kinetic_energy": "O 66%, Ru 19%, Sr 15%", "motion": "bends Ru₂O₉ groups"}, {"frequency_cm-1": 216, "symmetry": "Ag", "relative_intensity": null, "raman_active": true, "kinetic_energy": "O 72%, Sr 15%", "motion": "bends Ru₂O₉ groups"}, {"frequency_cm-1": 221, "symmetry": "Au", "relative_intensity": 0, "raman_active": false, "kinetic_energy": "O 78%, Ru 16%", "motion": "bends Ru₂O₉ groups"}, {"frequency_cm-1": 224, "symmetry": "Au", "relative_intensity": 0, "raman_active": false, "kinetic_energy": "O 80%", "motion": "bends Ru₂O₉ groups"}, {"frequency_cm-1": 224, "symmetry": "Ag", "relative_intensity": null, "raman_active": true, "kinetic_energy": "O 79%", "motion": "bends Ru₂O₉ groups"}, {"frequency_cm-1": 225, "symmetry": "Ag", "relative_intensity": null, "raman_active": true, "kinetic_energy": "O 86%", "motion": "bends Ru₂O₉ groups"}, {"frequency_cm-1": 229, "symmetry": "Au", "relative_intensity": 0, "raman_active": false, "kinetic_energy": "O 71%, Sr 17%", "motion": "bends Ru₂O₉ groups"}, {"frequency_cm-1": 235, "symmetry": "Au", "relative_intensity": 8, "raman_active": false, "kinetic_energy": "O 70%, Sr 17%", "motion": "bends Ru₂O₉ groups"}, {"frequency_cm-1": 240, "symmetry": "Ag", "relative_intensity": null, "raman_active": true, "kinetic_energy": "O 85%", "motion": "bends Ru₂O₉ groups"}, {"frequency_cm-1": 245, "symmetry": "Au", "relative_intensity": 2, "raman_active": false, "kinetic_energy": "O 78%, Ru 18%", "motion": "bends Ru₂O₉ groups"}, {"frequency_cm-1": 248, "symmetry": "Au", "relative_intensity": 0, "raman_active": false, "kinetic_energy": "O 67%, Ru 26%", "motion": "bends Ru₂O₉ groups"}, {"frequency_cm-1": 250, "symmetry": "Ag", "relative_intensity": null, "raman_active": true, "kinetic_energy": "O 74%, Ru 19%", "motion": "bends Ru₂O₉ groups"}, {"frequency_cm-1": 252, "symmetry": "Ag", "relative_intensity": null, "raman_active": true, "kinetic_energy": "O 73%, Ru 22%", "motion": "bends Ru₂O₉ groups"}, {"frequency_cm-1": 252, "symmetry": "Ag", "relative_intensity": null, "raman_active": true, "kinetic_energy": "O 64%, Ru 33%", "motion": "bends Ru₂O₉ groups"}, {"frequency_cm-1": 253, "symmetry": "Au", "relative_intensity": 0, "raman_active": false, "kinetic_energy": "O 84%", "motion": "bends Ru₂O₉ groups"}, {"frequency_cm-1": 257, "symmetry": "Au", "relative_intensity": 2, "raman_active": false, "kinetic_energy": "O 75%, Ru 22%", "motion": "bends Ru₂O₉ groups"}, {"frequency_cm-1": 264, "symmetry": "Ag", "relative_intensity": null, "raman_active": true, "kinetic_energy": "O 63%, Ru 34%", "motion": "bends Ru₂O₉ groups"}, {"frequency_cm-1": 264, "symmetry": "Au", "relative_intensity": 1, "raman_active": false, "kinetic_energy": "O 62%, Ru 33%", "motion": "bends Ru₂O₉ groups"}, {"frequency_cm-1": 267, "symmetry": "Au", "relative_intensity": 2, "raman_active": false, "kinetic_energy": "O 57%, Ru 37%", "motion": "bends Ru₂O₉ groups"}, {"frequency_cm-1": 271, "symmetry": "Ag", "relative_intensity": null, "raman_active": true, "kinetic_energy": "O 59%, Ru 36%", "motion": "bends Ru₂O₉ groups"}, {"frequency_cm-1": 275, "symmetry": "Au", "relative_intensity": 0, "raman_active": false, "kinetic_energy": "O 94%", "motion": "bends Ru₂O₉ groups"}, {"frequency_cm-1": 277, "symmetry": "Ag", "relative_intensity": null, "raman_active": true, "kinetic_energy": "O 89%", "motion": "bends Ru₂O₉ groups"}, {"frequency_cm-1": 283, "symmetry": "Ag", "relative_intensity": null, "raman_active": true, "kinetic_energy": "O 89%", "motion": "bends Ru₂O₉ groups"}, {"frequency_cm-1": 286, "symmetry": "Au", "relative_intensity": 3, "raman_active": false, "kinetic_energy": "O 93%", "motion": "bends Ru₂O₉ groups"}, {"frequency_cm-1": 295, "symmetry": "Ag", "relative_intensity": null, "raman_active": true, "kinetic_energy": "O 93%", "motion": "bends Ru₂O₉ groups"}, {"frequency_cm-1": 298, "symmetry": "Au", "relative_intensity": 2, "raman_active": false, "kinetic_energy": "O 90%", "motion": "bends Ru₂O₉ groups"}, {"frequency_cm-1": 300, "symmetry": "Ag", "relative_intensity": null, "raman_active": true, "kinetic_energy": "O 90%", "motion": "bends Ru₂O₉ groups"}, {"frequency_cm-1": 307, "symmetry": "Au", "relative_intensity": 12, "raman_active": false, "kinetic_energy": "O 90%", "motion": "bends Ru₂O₉ groups"}, {"frequency_cm-1": 307, "symmetry": "Ag", "relative_intensity": null, "raman_active": true, "kinetic_energy": "O 89%", "motion": "bends Ru₂O₉ groups"}, {"frequency_cm-1": 309, "symmetry": "Au", "relative_intensity": 4, "raman_active": false, "kinetic_energy": "O 91%", "motion": "bends Ru₂O₉ groups"}, {"frequency_cm-1": 312, "symmetry": "Ag", "relative_intensity": null, "raman_active": true, "kinetic_energy": "O 94%", "motion": "bends Ru₂O₉ groups"}, {"frequency_cm-1": 315, "symmetry": "Au", "relative_intensity": 0, "raman_active": false, "kinetic_energy": "O 91%", "motion": "bends Ru₂O₉ groups"}, {"frequency_cm-1": 318, "symmetry": "Ag", "relative_intensity": null, "raman_active": true, "kinetic_energy": "O 90%", "motion": "bends Ru₂O₉ groups"}, {"frequency_cm-1": 318, "symmetry": "Au", "relative_intensity": 6, "raman_active": false, "kinetic_energy": "O 86%", "motion": "bends Ru₂O₉ groups"}, {"frequency_cm-1": 325, "symmetry": "Au", "relative_intensity": 2, "raman_active": false, "kinetic_energy": "O 92%", "motion": "bends Ru₂O₉ groups"}, {"frequency_cm-1": 326, "symmetry": "Ag", "relative_intensity": null, "raman_active": true, "kinetic_energy": "O 90%", "motion": "bends Ru₂O₉ groups"}, {"frequency_cm-1": 328, "symmetry": "Au", "relative_intensity": 2, "raman_active": false, "kinetic_energy": "O 91%", "motion": "bends Ru₂O₉ groups"}, {"frequency_cm-1": 333, "symmetry": "Ag", "relative_intensity": null, "raman_active": true, "kinetic_energy": "O 88%", "motion": "bends Ru₂O₉ groups"}, {"frequency_cm-1": 338, "symmetry": "Ag", "relative_intensity": null, "raman_active": true, "kinetic_energy": "O 83%, Ru 17%", "motion": "bends Ru₂O₉ groups"}, {"frequency_cm-1": 338, "symmetry": "Au", "relative_intensity": 19, "raman_active": false, "kinetic_energy": "O 85%", "motion": "bends Ru₂O₉ groups"}, {"frequency_cm-1": 347, "symmetry": "Au", "relative_intensity": 6, "raman_active": false, "kinetic_energy": "O 83%, Ru 16%", "motion": "bends Ru₂O₉ groups"}, {"frequency_cm-1": 350, "symmetry": "Ag", "relative_intensity": null, "raman_active": true, "kinetic_energy": "O 88%", "motion": "bends Ru₂O₉ groups"}, {"frequency_cm-1": 356, "symmetry": "Au", "relative_intensity": 4, "raman_active": false, "kinetic_energy": "O 80%, Ru 19%", "motion": "bends Ru₂O₉ groups"}, {"frequency_cm-1": 361, "symmetry": "Ag", "relative_intensity": null, "raman_active": true, "kinetic_energy": "O 82%, Ru 17%", "motion": "bends Ru₂O₉ groups"}, {"frequency_cm-1": 376, "symmetry": "Au", "relative_intensity": 8, "raman_active": false, "kinetic_energy": "O 86%", "motion": "bends Ru₂O₉ groups"}, {"frequency_cm-1": 376, "symmetry": "Ag", "relative_intensity": null, "raman_active": true, "kinetic_energy": "O 87%", "motion": "bends Ru₂O₉ groups"}, {"frequency_cm-1": 404, "symmetry": "Au", "relative_intensity": 42, "raman_active": false, "kinetic_energy": "O 87%"}, {"frequency_cm-1": 406, "symmetry": "Ag", "relative_intensity": null, "raman_active": true, "kinetic_energy": "O 93%", "motion": "bends Ru₂O₉ groups"}, {"frequency_cm-1": 408, "symmetry": "Au", "relative_intensity": 5, "raman_active": false, "kinetic_energy": "O 90%", "motion": "bends Ru₂O₉ groups"}, {"frequency_cm-1": 409, "symmetry": "Ag", "relative_intensity": null, "raman_active": true, "kinetic_energy": "O 88%", "motion": "bends Ru₂O₉ groups"}, {"frequency_cm-1": 414, "symmetry": "Ag", "relative_intensity": null, "raman_active": true, "kinetic_energy": "O 85%", "motion": "bends Ru₂O₉ groups"}, {"frequency_cm-1": 416, "symmetry": "Au", "relative_intensity": 27, "raman_active": false, "kinetic_energy": "O 87%", "motion": "bends Ru₂O₉ groups"}, {"frequency_cm-1": 434, "symmetry": "Ag", "relative_intensity": null, "raman_active": true, "kinetic_energy": "O 93%", "motion": "bends Ru₂O₉ groups"}, {"frequency_cm-1": 437, "symmetry": "Au", "relative_intensity": 11, "raman_active": false, "kinetic_energy": "O 96%"}, {"frequency_cm-1": 437, "symmetry": "Au", "relative_intensity": 32, "raman_active": false, "kinetic_energy": "O 89%", "motion": "stretches Ru–O"}, {"frequency_cm-1": 443, "symmetry": "Au", "relative_intensity": 23, "raman_active": false, "kinetic_energy": "O 95%", "motion": "stretches Ru–O"}, {"frequency_cm-1": 446, "symmetry": "Ag", "relative_intensity": null, "raman_active": true, "kinetic_energy": "O 93%", "motion": "stretches Ru–O"}, {"frequency_cm-1": 448, "symmetry": "Au", "relative_intensity": 8, "raman_active": false, "kinetic_energy": "O 94%", "motion": "bends Ru₂O₉ groups"}, {"frequency_cm-1": 449, "symmetry": "Ag", "relative_intensity": null, "raman_active": true, "kinetic_energy": "O 95%"}, {"frequency_cm-1": 454, "symmetry": "Ag", "relative_intensity": null, "raman_active": true, "kinetic_energy": "O 95%", "motion": "stretches Ru–O"}, {"frequency_cm-1": 457, "symmetry": "Au", "relative_intensity": 4, "raman_active": false, "kinetic_energy": "O 94%", "motion": "stretches Ru–O"}, {"frequency_cm-1": 466, "symmetry": "Ag", "relative_intensity": null, "raman_active": true, "kinetic_energy": "O 95%", "motion": "stretches Ru–O"}, {"frequency_cm-1": 485, "symmetry": "Ag", "relative_intensity": null, "raman_active": true, "kinetic_energy": "O 99%", "motion": "stretches Ru–O"}, {"frequency_cm-1": 486, "symmetry": "Au", "relative_intensity": 4, "raman_active": false, "kinetic_energy": "O 98%", "motion": "stretches Ru–O"}, {"frequency_cm-1": 491, "symmetry": "Ag", "relative_intensity": null, "raman_active": true, "kinetic_energy": "O 95%", "motion": "stretches Ru–O"}, {"frequency_cm-1": 494, "symmetry": "Au", "relative_intensity": 32, "raman_active": false, "kinetic_energy": "O 95%", "motion": "stretches Ru–O"}, {"frequency_cm-1": 499, "symmetry": "Ag", "relative_intensity": null, "raman_active": true, "kinetic_energy": "O 97%"}, {"frequency_cm-1": 504, "symmetry": "Au", "relative_intensity": 4, "raman_active": false, "kinetic_energy": "O 97%"}, {"frequency_cm-1": 517, "symmetry": "Ag", "relative_intensity": null, "raman_active": true, "kinetic_energy": "O 96%", "motion": "stretches Ru–O"}, {"frequency_cm-1": 519, "symmetry": "Au", "relative_intensity": 8, "raman_active": false, "kinetic_energy": "O 98%", "motion": "stretches Ru–O"}, {"frequency_cm-1": 547, "symmetry": "Au", "relative_intensity": 97, "raman_active": false, "kinetic_energy": "O 89%", "motion": "stretches Ru–O"}, {"frequency_cm-1": 555, "symmetry": "Ag", "relative_intensity": null, "raman_active": true, "kinetic_energy": "O 88%", "motion": "stretches Ru–O"}, {"frequency_cm-1": 556, "symmetry": "Au", "relative_intensity": 21, "raman_active": false, "kinetic_energy": "O 87%", "motion": "stretches Ru–O"}, {"frequency_cm-1": 566, "symmetry": "Ag", "relative_intensity": null, "raman_active": true, "kinetic_energy": "O 87%", "motion": "stretches Ru–O"}, {"frequency_cm-1": 575, "symmetry": "Ag", "relative_intensity": null, "raman_active": true, "kinetic_energy": "O 92%", "motion": "stretches Ru–O"}, {"frequency_cm-1": 577, "symmetry": "Au", "relative_intensity": 5, "raman_active": false, "kinetic_energy": "O 93%", "motion": "stretches Ru–O"}, {"frequency_cm-1": 592, "symmetry": "Ag", "relative_intensity": null, "raman_active": true, "kinetic_energy": "O 93%", "motion": "stretches Ru–O"}, {"frequency_cm-1": 596, "symmetry": "Au", "relative_intensity": 1, "raman_active": false, "kinetic_energy": "O 93%", "motion": "stretches Ru–O"}, {"frequency_cm-1": 650, "symmetry": "Au", "relative_intensity": 59, "raman_active": false, "kinetic_energy": "O 86%", "motion": "stretches Ru–O antisymmetrically"}, {"frequency_cm-1": 651, "symmetry": "Ag", "relative_intensity": null, "raman_active": true, "kinetic_energy": "O 90%", "motion": "stretches Ru–O antisymmetrically"}, {"frequency_cm-1": 657, "symmetry": "Au", "relative_intensity": 8, "raman_active": false, "kinetic_energy": "O 89%", "motion": "stretches Ru–O antisymmetrically"}, {"frequency_cm-1": 660, "symmetry": "Ag", "relative_intensity": null, "raman_active": true, "kinetic_energy": "O 84%, Ru 16%", "motion": "stretches Ru–O antisymmetrically"}, {"frequency_cm-1": 669, "symmetry": "Ag", "relative_intensity": null, "raman_active": true, "kinetic_energy": "O 89%", "motion": "stretches Ru–O antisymmetrically"}, {"frequency_cm-1": 672, "symmetry": "Au", "relative_intensity": 100, "raman_active": false, "kinetic_energy": "O 90%", "motion": "stretches Ru–O antisymmetrically"}, {"frequency_cm-1": 687, "symmetry": "Ag", "relative_intensity": null, "raman_active": true, "kinetic_energy": "O 90%", "motion": "stretches Ru–O antisymmetrically"}, {"frequency_cm-1": 693, "symmetry": "Au", "relative_intensity": 9, "raman_active": false, "kinetic_energy": "O 90%", "motion": "stretches Ru–O"}, {"frequency_cm-1": 720, "symmetry": "Au", "relative_intensity": 52, "raman_active": false, "kinetic_energy": "O 93%", "motion": "stretches Ru–O"}, {"frequency_cm-1": 725, "symmetry": "Ag", "relative_intensity": null, "raman_active": true, "kinetic_energy": "O 95%", "motion": "stretches Ru–O"}, {"frequency_cm-1": 734, "symmetry": "Au", "relative_intensity": 37, "raman_active": false, "kinetic_energy": "O 90%", "motion": "stretches Ru–O"}, {"frequency_cm-1": 737, "symmetry": "Ag", "relative_intensity": null, "raman_active": true, "kinetic_energy": "O 87%", "motion": "stretches Ru–O"}, {"frequency_cm-1": 739, "symmetry": "Ag", "relative_intensity": null, "raman_active": true, "kinetic_energy": "O 88%", "motion": "stretches Ru–O"}, {"frequency_cm-1": 742, "symmetry": "Au", "relative_intensity": 79, "raman_active": false, "kinetic_energy": "O 84%, Ru 16%", "motion": "stretches Ru–O antisymmetrically"}, {"frequency_cm-1": 748, "symmetry": "Au", "relative_intensity": 5, "raman_active": false, "kinetic_energy": "O 91%", "motion": "stretches Ru–O"}, {"frequency_cm-1": 754, "symmetry": "Au", "relative_intensity": 30, "raman_active": false, "kinetic_energy": "O 90%", "motion": "stretches Ru–O"}, {"frequency_cm-1": 757, "symmetry": "Ag", "relative_intensity": null, "raman_active": true, "kinetic_energy": "O 91%", "motion": "stretches Ru–O"}, {"frequency_cm-1": 761, "symmetry": "Au", "relative_intensity": 11, "raman_active": false, "kinetic_energy": "O 88%", "motion": "stretches Ru–O"}, {"frequency_cm-1": 766, "symmetry": "Ag", "relative_intensity": null, "raman_active": true, "kinetic_energy": "O 81%, Ru 18%", "motion": "stretches Ru–O antisymmetrically"}, {"frequency_cm-1": 772, "symmetry": "Ag", "relative_intensity": null, "raman_active": true, "kinetic_energy": "O 93%", "motion": "stretches Ru–O"}, {"frequency_cm-1": 802, "symmetry": "Au", "relative_intensity": 11, "raman_active": false, "kinetic_energy": "O 87%", "motion": "stretches Ru–O"}, {"frequency_cm-1": 806, "symmetry": "Ag", "relative_intensity": null, "raman_active": true, "kinetic_energy": "O 90%", "motion": "stretches Ru–O"}, {"frequency_cm-1": 814, "symmetry": "Au", "relative_intensity": 18, "raman_active": false, "kinetic_energy": "O 85%", "motion": "stretches Ru–O"}, {"frequency_cm-1": 826, "symmetry": "Ag", "relative_intensity": null, "raman_active": true, "kinetic_energy": "O 84%, Ru 16%", "motion": "stretches Ru–O antisymmetrically"}]}, "structure": {"cell": {"a": 6.968, "b": 8.129, "c": 14.151, "alpha": 80.18, "beta": 85.46, "gamma": 81.07}, "sites": [["Sr", "2i", 0.0987, 0.2679, 0.1967], ["Sr", "2i", 0.1106, 0.2461, 0.6912], ["Sr", "2i", 0.2526, 0.0171, 0.4409], ["Sr", "2i", 0.2593, 0.0337, 0.9435], ["Sr", "2i", 0.3869, 0.5115, 0.3785], ["Sr", "2i", 0.394, 0.5069, 0.8783], ["Ru", "2i", 0.1404, 0.6523, 0.5819], ["Ru", "2i", 0.1435, 0.658, 0.077], ["Ru", "2i", 0.3447, 0.8404, 0.1852], ["Ru", "2i", 0.3467, 0.8442, 0.6829], ["O", "2i", 0.0293, 0.7489, 0.4734], ["O", "2i", 0.039, 0.7675, 0.968], ["O", "2i", 0.0398, 0.4493, 0.3418], ["O", "2i", 0.0623, 0.8574, 0.1417], ["O", "2i", 0.0635, 0.8711, 0.6399], ["O", "2i", 0.0693, 0.4395, 0.8701], ["O", "2i", 0.2629, 0.8475, 0.3087], ["O", "2i", 0.2678, 0.883, 0.8003], ["O", "2i", 0.2752, 0.4487, 0.5518], ["O", "2i", 0.2829, 0.4582, 0.0574], ["O", "2i", 0.2902, 0.6059, 0.2041], ["O", "2i", 0.2978, 0.6114, 0.7087], ["O", "2i", 0.3571, 0.0477, 0.1194], ["O", "2i", 0.3768, 0.0406, 0.6058], ["O", "2i", 0.3807, 0.751, 0.5502], ["O", "2i", 0.3879, 0.223, 0.3004], ["O", "2i", 0.3933, 0.7693, 0.0487], ["O", "2i", 0.3954, 0.2254, 0.7927]], "relaxed_in": "r²SCAN", "starting_structure": "a calculated one from the Alexandria database"}, "ground_state": {"method": "r²SCAN", "program": "dft", "energy_above_hull_meV_per_atom": 19, "magnetic_order": "ferrimagnetic"}, "notes_on_the_results": {"notes": ["The second strongest line, at 547 cm⁻¹, is 97% as strong as the strongest, so a small error could make them change places.", "The Born charges, as means over directions and each element's atoms, are 2.74 for Sr, 4.10 for Ru and −1.82 for O. A line's dipole needn't follow from the mean Born charges, since their principal values run from 1.88 to 3.35 for Sr, from 3.15 to 5.21 for Ru and from −3.84 to −0.45 for O.", "The remaining notes are on the crystal's structure and ground state.", "The crystal's relaxation began in space group R-3c with 28 atoms in the primitive cell, and didn't keep that symmetry.", "Its opposed Ru moments are equal, as in an antiferromagnet, and it counts as ferrimagnetic only because no symmetry relates their sites.", "Against the structure on which the magnetic orders were first compared, the lowest one's relaxation strains the crystal by up to 9.2% and shifts atoms by up to 0.59 Å.", "Without a U, the gap in r²SCAN of a compound with moments on an open d shell can be several times too narrow.", "The ground state leaves out spin–orbit coupling, which is strong on Ru, and can change or remove the moments, and with them the order and any gap."]}, "run_times": {"this_property": ["r²SCAN finite-difference Γ-point phonons with their ground state (56 atoms, 60 k-points, spin-polarised): 3.3 h on 16 vCPUs (AMD EPYC).", "r²SCAN single point with Berry-phase polarisation, 169 runs (56 atoms, 90 k-points, spin-polarised): 24 to 64 min each on 16 vCPUs (AMD EPYC), summing to 97 h.", "HSE06 single point (56 atoms, 18 k-points, spin-polarised): 4.7 min on 16 vCPUs (AMD EPYC).", "HSE06 DFPT permittivity and Born charges with their ground state (56 atoms, 18 k-points, further k-points of its own for the field's response, spin-polarised): 67 min on 32 vCPUs (AMD EPYC).", "Together these used 1641 vCPU-hours."]}}